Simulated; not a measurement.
{"formula": "AlF3", "space_group": "Cmcm", "property": "point defect", "of": {"defect": "interstitial F"}, "method": {"name": "r²SCAN supercell at one k-point, searched from several starting structures in PBEsol, relaxed in VASP, given its energies by single points in our DFT code, corrected for its size, and set against HSE06's band edges", "program": "VASP 6.6.1 for the supercells' structures, with our DFT code for their energies, our DFT code for the band edges and the permittivity, and pydefect 0.10.1 for the correction", "known_error": "This sort of defect wasn't checked systematically, but donors' levels deeper than 0.1 eV were 0.4 eV from measured ones on average, and anion vacancies' 0.6 eV; formation energies were 0.5 eV off for Schottky and Frenkel pairs, nearly all in halides, and a like calculation of neutral oxygen vacancies was 0.8 eV off. All those tests but the oxygen vacancies' had VASP's energies for the supercells, and not our DFT code's. The cells weren't relaxed again in our DFT code, which would usually change the energies only slightly. A capture's relaxation and emission peak are more sensitive to that."}, "notes": ["Charges from +1 to −1 were calculated, in a supercell of 72 atoms whose images lie 9.9 Å apart. There, at one mean-value k-point, away from Γ, VASP relaxed twelve defect structures with PBEsol, and then, with r²SCAN, the best at each charge that the defect held. A relaxation stops, often at its first step in the second functional, once it is predicted to gain under 4 meV more in the first or 8 meV in the second, and that gain is counted. One that runs out of steps may have up to 50 meV left. The size correction (after Kumagai and Oba) uses a static permittivity of 4.1 to 4.3 by axis.", "The remaining notes are on the crystal's structure and ground state.", "A real form can lie above another if it is made at high pressure or temperature. DFT can also misrank two forms, as r²SCAN puts rutile above anatase, and hcp Co above bcc.", "The gap of a halide in r²SCAN is typically 25 to 35% too narrow, by our tests."], "caution": "Some of these results are doubtful; see the notes after them.", "structure": {"cell": {"a": 6.927, "b": 11.936, "c": 7.083}, "sites": [["Al", "4a", 0, 0, 0], ["Al", "8d", 0.25, 0.25, 0], ["F", "4c", 0, 0.0274, 0.25], ["F", "8f", 0, 0.2861, 0.0355], ["F", "8g", 0.2223, 0.7269, 0.25], ["F", "16h", 0.1841, 0.1051, 0.5313]], "relaxed_in": "r²SCAN", "starting_structure": "a measured one from the Crystallography Open Database"}, "values": {"host_band_gap_eV": 10.26, "stable_charges": [1, 0, -1], "transition_levels": [{"charges": "+1/0", "above_valence_band_eV": 0.65, "below_conduction_band_eV": 9.61}, {"charges": "0/-1", "above_valence_band_eV": 5.78, "below_conduction_band_eV": 4.47}], "formation_energy_with_fermi_level_at_valence_band_top_eV": {"+1": 1.21, "0": 1.86, "-1": 7.64}, "formation_energy_with_fermi_level_in_mid_gap_eV": 1.86, "growth_for_these_energies": {"favours_the_defect": "most", "chemical_potentials_from_elements_at_0_K_eV": {"F": -1.09}, "in_equilibrium_with": ["F₂ gas at 1000 K and 1 bar"]}, "opposite_growth": {"chemical_potentials_from_elements_at_0_K_eV": {"F": -5.15}, "in_equilibrium_with": ["elemental Al"], "adds_to_formation_energy_eV": 4.06}, "unpaired_electrons": {"+1": 0, "0": 1, "-1": 0}, "capture_of_a_carrier": {"charge_before": -1, "captures": "hole", "zero_phonon_line_eV": 5.78, "relaxation_energy_eV": 1.29, "mean_phonon_energy_meV": 61, "huang_rhys_factor": null, "classical_barrier_to_nonradiative_capture_eV": null, "emission_peak_if_radiative_eV": 4.49, "emission_width_at_300_K_eV": 0.73}}, "ground_state": {"method": "r²SCAN", "program": "our DFT code", "energy_above_hull_meV_per_atom": 8, "magnetic_order": "none"}, "notes_on_the_results": {"notes": ["Aligned by the mean electrostatic potential, HSE06's valence-band top lies 1.17 eV below r²SCAN's, and its conduction-band bottom 0.16 eV above r²SCAN's, whose gap is 8.92 eV with the supercell's settings. Unless it is said below, a deep level stays put while those edges move, so its depth changes by that edge's shift.", "The formation energies and levels are from single points in our DFT code with r²SCAN, at the same k-point, on the structures that VASP relaxed: the perfect cell's and the defect's at charges of +1, 0 and −1. The elements' energies are our DFT code's too, as the chemical potentials are. The structures, the spins, the orbitals that decide which states count and the relaxation that follows a capture are VASP's. So are r²SCAN's own gap and band edges above, and the energy by which the perfect crystal traps a carrier, which therefore compares only roughly with the energies here.", "At a charge of −1, it has 8 F at 2.59 to 3.12 Å and 2 Al at 3.13 Å. At a charge of 0, with one unpaired electron and 92% of the atoms' spin on one F, it has 1 F at 2.24 Å. At a charge of +1, it has 1 F at 1.43 Å.", "From its element at 0 K, whatever else that would form, it costs 1.09 eV less.", "At a charge of −1 the defect can capture a hole from the valence-band top, which frees 5.78 eV. The atoms then move, by 2.7 amu^½ Å in mass-weighted distance, and give 1.29 eV to phonons, so the emission peaks at 4.49 eV. Of that relaxation, 0.67 eV is the correction for the cell's size, mostly for the ions' polarisation beyond it. The motion and its forces are only those within the cell. By the forces that set off that motion, the phonons' mean energy is 61 meV. That makes the band 0.66 eV wide at half its height in the cold, and 0.73 eV at 300 K. The classical barrier to capture and the Huang–Rhys factor are too sensitive to the small forces that were left on the initial structure to be given. Any error in HSE06's gap passes into these energies. Stiff modes rule the phonons' mean energy, so a Huang–Rhys factor made from it would be a lower bound. The hole is taken from its band's edge, though by this method it first traps itself in this crystal, by 1.66 eV, which would lower the zero-phonon line by as much. In our tests in GaN, this method's emission peaks were 0.15 to 0.9 eV too low.", "F₂ is taken as no richer than at 1000 K and 1 bar, and all else is at 0 K. With the Fermi level less than 2.61 eV below the conduction-band bottom its energy is below zero, so it would form until it had pushed the Fermi level back.", "The level (+1/0) lies inside r²SCAN's own valence band, and would leave the gap if it moved with that edge to HSE06's. By this method, the last hole at a charge of +1 is bound hardly more deeply, if at all, than one that traps itself in the perfect crystal, which gains 1.66 eV with its self-interaction avoided. So it may belong or pass to the host, and that charge may not be stable. Each charge's spin was chosen in PBEsol, at a k-point that splits degenerate levels, so a higher one may be the true one. Only its likeliest places were calculated, so a lower one may have been missed. Only the nearest neighbours are listed, so longer bonds may be left out. HSE06 often makes so wide a gap too narrow, by a few tenths of an eV or, in the widest, by over 2 eV, so levels may lie further from one edge or both than is given, and one just inside the true gap may be missed. The edges' error also passes into the formation energies of charged states, and of those with a shallow or localised carrier.", "The remaining notes are on the crystal's structure and ground state.", "The crystal lies 8 meV per atom above another structure of this formula, a measured one (COD 1000467) in space group R-3c."]}, "run_times": {"this_property": ["Our DFT code, r²SCAN single point, 5 runs: from 9 s (24 atoms, 36 k-points) to 52 s (73 atoms, 1 k-point, spin-polarised) on 4 vCPUs, summing to 1.9 min.", "Our DFT code, HSE06 single point with band energies (24 atoms, 3×3×3 k-mesh, bands at 1 k-point): 30 s on 16 vCPUs (AMD EPYC).", "Our DFT code, r²SCAN single point with band energies (24 atoms, 84 k-points, bands at 4 k-points): 16 s on 4 vCPUs (AMD EPYC).", "Our DFT code, r²SCAN DFPT Γ-point phonons, permittivity and Born charges with their ground state (24 atoms, 36 k-points, further k-points of its own for the field's response): 34 s on 16 vCPUs (AMD EPYC).", "pydefect, finite-size charge corrections, 13 runs: 2 to 4 s each on 4 vCPUs (AMD EPYC), summing to 29 s.", "Its runs, timed or not, include those on the perfect crystal, and any on an element, but not those behind its hull of competing phases."]}}